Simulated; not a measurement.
{"formula": "NaSbTeS", "space_group": "R3m", "property": "spin–orbit splittings at the band edges", "method": {"name": "r²SCAN with spin–orbit coupling", "program": "dft", "known_error": "In our tests on 11 semiconductors with no atom heavier than tellurium, r²SCAN's split-off energies were typically 5% under the measured ones (in Carrier and Wei, arXiv:cond-mat/0403409), while its gaps are usually too narrow, and its spin splittings have had only one test against measurement (Sakano et al., arXiv:1205.3005)."}, "notes": ["The bands, and so the gap, were made self-consistent with spin–orbit coupling, with no atom moved.", "Coordinates of k are in the reciprocal axes of the conventional cell.", "The remaining notes are on the crystal's structure and ground state.", "The gap in r²SCAN+rVV10 is typically 20 to 30% too narrow, by our tests.", "With spin–orbit coupling a gap in r²SCAN+rVV10 is usually too narrow, so it needn't be nearer the real one than the gap without."], "structure": {"cell": {"a": 4.162, "c": 21.269}, "sites": [["Na", "3a", 0, 0, 0], ["Sb", "3a", 0, 0, 0.4766], ["Te", "3a", 0, 0, 0.229], ["S", "3a", 0, 0, 0.7395]], "relaxed_in": "r²SCAN+rVV10", "starting_structure": "a calculated one from the Alexandria database"}, "values": {"r²SCAN_gap_without_the_coupling_eV": 1.37, "r²SCAN_gap_with_the_coupling_eV": 1.14, "valence_top_at": "near k = (0.17, 0.18, 0.01)", "conduction_bottom_at": "near k = (0.01, 0, 1.5)", "valence_spin_splitting_meV": 160, "conduction_spin_splitting_meV": 26, "conduction_spin_splitting_coefficient_α_eV_Å": 0.82}, "ground_state": {"method": "r²SCAN+rVV10", "program": "dft", "energy_above_hull_meV_per_atom": 41, "magnetic_order": "none"}, "notes_on_the_results": {"notes": ["Without the coupling, the conduction edge at the zone-boundary point k = (0, 0, 1.5) has three levels within 769 meV. With it, the second pair of levels there lies 759 meV higher than the first, and the third 1.14 eV higher. The closest fit to one threefold level has a split-off energy of 657 meV. That doesn't count as a value, since levels so far apart may be unrelated, and fit by chance.", "Without the coupling, the valence edge isn't a threefold level that lies clear of the other bands, so it gets no split-off energy.", "Spins at the valence edge: the band's two branches lie 161 meV apart. The edge is a valley away from the k-points at which time reversal makes them meet, so it has no linear coefficient. Of such points the band comes nearest to the edge at the zone-boundary point k = (0, 0, 1.5), 365 meV lower, near which its branches part by 2αk, with α of 0.71 eV Å across [0 0 1] and next to nothing along it.", "Spins at the conduction edge: the band's two branches lie 26 meV apart. The edge lies 0.016 Å⁻¹ from the zone-boundary point k = (0, 0, 1.5), where time reversal makes them meet, and 6.3 meV lower than the band there. Near that point they part by 2αk, with a linear coefficient α of 0.82 eV Å across [0 0 1] and next to nothing along it. The spins circle round the point at right angles to k, in Rashba's pattern. Their component along any one axis makes up at most 50% of their squared length, with each direction of k weighted by its splitting squared. Rashba's pattern makes up 100% of the spins' squared length, with the same weights."]}, "run_times": {"this_property": ["r²SCAN single point, 2 runs (4 atoms): 7 s (108 k-points) and 12 s (392 k-points) on 4 vCPUs (Intel Xeon).", "r²SCAN single point with band energies, 2 runs (4 atoms, 108 k-points): 11 s (bands at 69 k-points) and 11 s (bands at 45 k-points) on 4 vCPUs (Intel Xeon).", "r²SCAN+SOC single point with band energies (4 atoms, 108 k-points, with a search for the band edges over many further k-points): 5 s on 16 vCPUs (AMD EPYC).", "Together these used 4.1 vCPU-minutes."]}}